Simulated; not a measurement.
{"formula": "KHoS2", "space_group": "R-3m", "property": "band gap under pressure", "method": {"name": "r²SCAN+rVV10, from cells of slightly less and more volume with the shape and atoms relaxed, at 0 K", "program": "our DFT code", "known_error": "In our tests of r²SCAN on nine mostly stiff crystals without moments, the gap's dE/d ln V was on average 1.0 eV from the measured one and its dE/dP 7 meV per GPa, though a soft crystal's error per GPa can be many times that; none of those tests used our PAW files with 4f in the core."}, "notes": ["With 4f held in the core, the band edges are those of the other electrons, and the real crystal may have a 4f level between them.", "The remaining notes are on the crystal's structure and ground state.", "Ho is calculated as trivalent, with its 4f electrons held in the core, so their moment and levels are left out. Its PAW file is pslibrary's, regenerated with an added f projector that was set by agreement with VASP.", "The gap in r²SCAN+rVV10 is usually too narrow, but the 4f levels that are left out, above all Pr's and Tb's, can really lie inside a wide gap, and make the real one narrower still."], "caution": "The crystal's structure or ground state is in some doubt; see the notes after the results.", "values": {"gap_slope_with_pressure_meV_per_GPa": -45.8, "gap_slope_with_log_volume_eV": 2.32, "least_direct_gap_slope_with_log_volume_eV": 2.32, "hydrostatic_bulk_modulus_GPa": 50.7}, "structure": {"cell": {"a": 3.996, "c": 21.785}, "sites": [["K", "3a", 0, 0, 0], ["Ho", "3b", 0, 0, 0.5], ["S", "6c", 0, 0, 0.2344]], "relaxed_in": "r²SCAN+rVV10", "starting_structure": "a measured one from the Crystallography Open Database"}, "ground_state": {"method": "r²SCAN+rVV10", "program": "our DFT code", "energy_above_hull_meV_per_atom": 0, "band_gap_eV": 2.64, "magnetic_order_without_4f_moments": "none"}, "notes_on_the_results": {"notes": ["With 2% less and more volume (steps of 0.02 in ln V), and the shape and atoms relaxed, the pressure changes by +1.06 and −0.96 GPa, which is a bulk modulus of 50.7 GPa. Each 1% of volume changes a by 0.30% and c by 0.41%.", "The r²SCAN+rVV10 gap changes by −47 meV when squeezed and by +46 meV when stretched, so dE/d ln V is 2.32 eV and dE/dP is −45.8 meV per GPa.", "The least direct gap changes by −47 meV when squeezed and by +45 meV when stretched, so its dE/d ln V is 2.32 eV and its dE/dP is −45.7 meV per GPa.", "The remaining notes are on the crystal's structure and ground state.", "Learned potentials relaxed some other structures of this formula and put them higher, and DFT didn't calculate them, so one may still be lower."]}, "run_times": {"this_property": ["Our DFT code, r²SCAN+rVV10 relaxation in a fixed cell, 5 runs (4 atoms, 400 k-points): from 10 s (2 steps) to 17 s (3 steps) on 4 vCPUs (AMD EPYC), summing to 63 s.", "Our DFT code, r²SCAN+rVV10 single point with band energies, 3 runs (4 atoms, 108 k-points): from 6 s (bands at 46 k-points) to 7 s (bands at 39 k-points) on 4 vCPUs (AMD EPYC), summing to 20 s.", "Together these used 5.5 vCPU-minutes."]}}